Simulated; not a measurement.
{"formula": "Li2HfTiIr2Ge2", "space_group": "P-4m2", "property": "band gap", "method": {"name": "HSE06, without phonons or spin–orbit coupling, but for the values that name the coupling", "program": "dft", "known_error": "In our tests on nine compounds of Pd, Pt or Ir without moments, none an oxide, fluoride or chloride, HSE06 missed the measured gap by 0.3 eV on average, either way."}, "notes": ["In our tests on eight semiconductors of Ru or Ir, HSE06's gaps were 0.3 eV wider than measured on average, and r²SCAN's were the nearer in six.", "The change that spin–orbit coupling makes to the gap is from HSE06 made self-consistent with it."], "values": {"band_gap_eV": 1.8, "gap_type": "indirect", "valence_top_at": "R", "conduction_bottom_at": "M", "least_direct_gap_eV": 2.28, "least_direct_gap_at": "R", "band_gap_with_spin_orbit_eV": 1.82, "least_direct_gap_with_spin_orbit_eV": 2.28}, "structure": {"cell": {"a": 4.33, "c": 6.148}, "sites": [["Li", "2g", 0, 0.5, 0.2654], ["Hf", "1a", 0, 0, 0], ["Ti", "1c", 0.5, 0.5, 0.5], ["Ir", "2g", 0, 0.5, 0.7414], ["Ge", "1b", 0.5, 0.5, 0], ["Ge", "1d", 0, 0, 0.5]], "relaxed_in": "r²SCAN", "starting_structure": "a calculated one from the Open Quantum Materials Database"}, "ground_state": {"method": "r²SCAN", "program": "dft", "energy_above_hull_meV_per_atom": 4, "band_gap_eV": 1.24, "band_gap_with_spin_orbit_eV": 1.25, "magnetic_order": "none"}, "run_times": {"this_property": ["HSE06 single point with band energies (8 atoms, 245 k-points, bands at 9 k-points): 65 s on 16 vCPUs (Intel Xeon).", "HSE06 single point (8 atoms, 32 k-points): 9 s on 16 vCPUs (Intel Xeon).", "HSE06+SOC single point (8 atoms, 32 k-points): 74 s on 16 vCPUs (Intel Xeon).", "Together these used 39 vCPU-minutes."]}}